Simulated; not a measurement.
{"fragment": "CH", "formula": "CH", "covered_by": "Al(CH3)*, 3 in the cell, or 3.3 a nm²", "face": "CoAl(110)", "about": "Part of a network of reactions for the thermal atomic layer deposition of CoAl on itself. The slab was cut from the crystal at rev-vdW-DF2's lattice (a = 2.839 Å), and is 6.2 Å thick, with its lowest 50% of atoms held and Al and Co outermost. It's the face that NiAl and RhAl have lowest in rev-vdW-DF2, and its surface energy is 5% above that of CoAl's own lowest, (210), at the middle of the film's range of chemical potentials. In rev-vdW-DF2's tests of this slab with Cl, CO and an adatom, a finer k-mesh than the energies' moved an energy of adsorption by up to 0.02 eV (0.8%), a wider cell (where the site was the same) by 0.006 eV (0.3%), and more held layers by 0.04 eV (1.9%), where the percentages are of those energies' mean size. The clean slab has no moment in rev-vdW-DF2, but r²SCAN+rVV10 has a magnetic state that is 41 meV an atom lower, which isn't used.", "method": "Plane-wave PAW DFT in our DFT code. rev-vdW-DF2 made the structures and vibrations, from starts that learned potentials proposed, and r²SCAN+rVV10, optB88-vdW and RPBE are single points on those structures. optB88-vdW is close kin to rev-vdW-DF2, so their agreement shows little. RPBE has no dispersion, so it binds large fragments too weakly, to the slab and to each other. A star marks what is adsorbed. Energies are electronic, with no zero-point energy unless they say so. PET-MAD ran with D3 dispersion. The slab is Al32Co32, with its lowest 32 atoms held, in a cell of 0.91 nm² by 22.5 Å, with a dipole correction. Its k-mesh is 2×2 shifted for structures and 3×3 shifted for energies, which are extrapolated from a Gaussian smearing of 0.2 eV. Each energy had a search for lower electronic states. rev-vdW-DF2's also tested for a magnet, and the other methods have spin only where it found one. In a bond or a structure the slab's atoms are marked (s) and the layer's (l), and z is from the slab's highest atom under the layer alone. Atoms count as bonded within 1.22 times the sum of their covalent radii plus 0.1 Å, and hollows of different stacking aren't told apart. Wavenumbers are with the slab held still, so by the reduced mass the stretch of a bond to one of its atoms is too low, by up to about half where that atom is much the lighter. The layer is held still too, so the stretch of a heavy atom's bond to one of its light atoms can be several times too low. The layer's copies are spectators, and whatever the equation names is added to them. Every structure has that same count, which stay whole on the slab but are arranged anew, and its energy is taken against the layer alone, as its own search arranged it, which needn't be the lowest way. What is added can squeeze the spectators into the rest of a small cell, which can cost more than on a wide face at this coverage. Only a metal atom that is added, bare or in a complex, may bond to spectators, and not if one of its ligands is their like. Any other bond to one counts as another species, and so as another step. Whether such a layer would form, or last at a process's temperature, isn't tested here.", "the_layer_alone_in_rev-vdW-DF2": {"copies_by_their_bonds": {"Al to 2 Al and 2 Co": 3}}, "known_errors": ["Against 9 binding energies of H, O and small molecules on Ru, Rh and Ir, derived from measurements, the mean absolute error was 0.33 eV (29% of the mean size) in rev-vdW-DF2, 0.49 (43%) in r²SCAN+rVV10, 0.33 (29%) in optB88-vdW and 0.29 (25%) in RPBE. In rev-vdW-DF2, all of them were too strong. RPBE's error is mostly that of NH₃ and two alkanes, which it binds too weakly or not at all. In rev-vdW-DF2, 7 differences between them of over 0.2 eV (0.61 on average) were 25% off, and 100% had the right sign. So rev-vdW-DF2 missed our pass mark (0.2 eV and 25%, with differences under 50% off and 85% right in sign). Trends between faces are barely tested. No measured case had a halogen, a precursor or a large ligand, or was on Mo or a compound.", "That check is of clean faces. Among spectators only two values were checked, water's binding among O on Ru and CO's barrier to burning among O on Rh (with 0.44 of a layer, against the measured 0.5), and the mean absolute error was 0.18 eV (20% of the mean size) in rev-vdW-DF2, 0.33 (37%) in r²SCAN+rVV10, 0.18 (21%) in optB88-vdW and 0.27 (30%) in RPBE. These are too few for a pass.", "A lower arrangement may exist. A fragment that is no step's reactant has seldom had such a start.", "Of 161 random states and tops on covered faces, a search twice as long from another seed found one lower by over 0.1 eV for 29 (18%), by 1.12 eV at most, and only a higher one for 25. It found one for 1 of the 2 that had none.", "In 14 random cases with no spin in the narrower cells, VASP's r²SCAN+rVV10 gave the saddles' heights over their two ends within 0.008 eV of this program's on average (1.0% of their mean size), and 0.04 eV at worst."], "search": "The learned potential PET-MAD relaxed 72 starts, and then 32 changes to the lowest. Some were set aside, as a spectator broke up (13 starts); it bonded to a spectator (11 starts). Another learned potential relaxed the lowest again. DFT relaxed 4 of the proposed structures.", "reaction": "CH4(g) → CH* + 1.5 H2(g)", "its_energy_eV": {"covered": {"rev-vdW-DF2": 0.89, "r²SCAN+rVV10": 0.88, "optB88-vdW": 0.94, "RPBE": 1.27, "range": "0.39 eV, 39% of their mean size (0.06 eV without RPBE)", "signs": "agree"}, "clean": {"rev-vdW-DF2": 0.88, "r²SCAN+rVV10": 0.9, "optB88-vdW": 0.93, "RPBE": 1.24}}, "rise_from_the_clean_face_eV": {"rev-vdW-DF2": 0.01, "r²SCAN+rVV10": -0.02, "optB88-vdW": 0.01, "RPBE": 0.03, "range": "0.05 eV, of values near zero (0.03 eV without RPBE)", "signs": "too near zero to tell"}, "in_rev-vdW-DF2": {"bonded": "C to 2 Al and 2 Co", "bonded_on_the_clean_face": "C to 2 Al and 2 Co", "bonds_to_the_slab_Å": {"C1–Co(s)": [1.82, 1.83], "C1–Al(s)": [2.36, 2.37]}, "own_bonds_Å": {"C1–H2": 1.1}, "bader_charge_e": -0.89, "bader_charges_e": {"C1": -0.94, "H2": 0.05}, "work_function_eV": {"the_layer_alone": 4.45, "with_it": 4.34}, "wavenumbers_cm-1": "200 479 644 692 699 2948", "to_the_nearest_spectators_Å": ["C1–Al(l) 4.11", "C1–Al(l) 4.85", "C1–Al(l) 5.70"], "structure_Å": "C1 0.00 0.00 1.07; H2 0.00 0.00 2.18; Al(s) -1.66 1.16 -0.14; Al(s) 1.71 -1.21 -0.03; Co(s) 0.75 1.06 -0.20; Co(s) -0.75 -1.10 -0.18; Al(l) -3.20 2.49 1.74; Al(l) 4.80 -0.14 1.75; Al(l) -3.30 -4.60 1.70"}, "run_times": ["a search for a fragment's layers with the learned potential PET-MAD (119 atoms): 3,109 s on 16 vCPUs (AMD EPYC).", "anneals by molecular dynamics, and relaxations with a learned potential, and not DFT (79 atoms): 119 s on one shared H100.", "relaxations with a learned potential, and not DFT, 2 runs (79 to 81 atoms): 1 s each on one shared H100.", "rev-vdW-DF2 relaxation of a slab in our DFT code, 8 runs (79 to 81 atoms): 43 to 191 s each on 16 vCPUs (AMD EPYC, Intel Xeon).", "rev-vdW-DF2 single point on a slab in our DFT code, with a search for lower electronic states, 4 runs (79 to 81 atoms): 38 to 933 s each on 16 vCPUs (AMD EPYC, Intel Xeon).", "a search for a fragment's poses with the learned potential PET-MAD (66 atoms): 103 s on 16 vCPUs (AMD EPYC).", "a search for a fragment's poses among spectators with the learned potential PET-MAD (81 atoms): 218 s on 16 vCPUs (AMD EPYC).", "r²SCAN+rVV10 single point on a slab in our DFT code, with a search for lower electronic states, 2 runs (79 to 81 atoms): 122 to 208 s each on 16 vCPUs (Intel Xeon).", "optB88-vdW single point on a slab in our DFT code, with a search for lower electronic states, 2 runs (79 to 81 atoms): 40 to 70 s each on 16 vCPUs (AMD EPYC, Intel Xeon).", "RPBE single point on a slab in our DFT code, with a search for lower electronic states, 2 runs (79 to 81 atoms): 20 to 106 s each on 16 vCPUs (AMD EPYC, Intel Xeon).", "rev-vdW-DF2 force constants of an adsorbate by finite differences in our DFT code (81 atoms): 96 s on 16 vCPUs (AMD EPYC)."]}